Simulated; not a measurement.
{"formula": "Cr2VTe6", "space_group": "C2/m", "property": "Bader charges", "method": {"name": "r²SCAN+rVV10, with Bader's analysis of the density", "program": "our DFT code", "known_error": "In our tests on over 100 crystals, our DFT code's and VASP's mean charges of an element differed by 0.01 e in the median, and by about 0.3 e at most, in perchlorates, where our DFT code's match a calculation with all the electrons."}, "notes": ["Sites are numbered by element in the order of the structure's list, and are given only where an element's atoms differ by 0.05 e or more.", "A Bader charge is not an oxidation state: in a salt it's usually smaller, and in an alloy it also counts how the atoms share the space.", "Our own script averages the atoms' charges, and gives any maximum of the density on a bond between two like atoms of a non-metal or metalloid to those atoms.", "Electrons between the atoms, as in an electride, count as an atom's unless the density has a maximum there.", "The values leave out spin–orbit coupling.", "The remaining notes are on the crystal's structure and ground state.", "r²SCAN+rVV10 can give a metal moments that are too large, or that the real one lacks, and can choose the wrong order."], "caution": "The crystal's structure or ground state is in some doubt; see the notes after the results.", "structure": {"cell": {"a": 14.13, "b": 3.809, "c": 9.059, "beta": 106.22}, "sites": [["Cr", "4i", 0.3382, 0, 0.6757], ["V", "2a", 0, 0, 0], ["Te", "4i", 0.0233, 0, 0.3055], ["Te", "4i", 0.3025, 0, 0.3651], ["Te", "4i", 0.3596, 0, 0.9801]], "relaxed_in": "r²SCAN+rVV10", "starting_structure": "a calculated one from the Alexandria database"}, "values": {"mean_charges_e": {"Cr": 0.93, "V": 1.16, "Te": -0.5}, "charges_of_unlike_sites_e": {"Te1": -0.52, "Te2": -0.46, "Te3": -0.53}, "mean_basin_volumes_Å3": {"Cr": 11.9, "V": 11.4, "Te": 33.1}}, "ground_state": {"method": "r²SCAN+rVV10", "program": "our DFT code", "energy_above_hull_meV_per_atom": 50, "magnetic_order": "antiferromagnetic", "kind_of_order_is_decided_in_this_method": false}, "notes_on_the_results": {"notes": ["The remaining notes are on the crystal's structure and ground state.", "The magnetic order is undecided, since the lowest states are too close to rank with confidence."]}, "run_times": {"this_property": ["Our DFT code, r²SCAN+rVV10 single point with Bader charges (18 atoms, 240 k-points, spin-polarised): 1.8 min on 16 vCPUs (AMD EPYC)."]}}